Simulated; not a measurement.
{"material": "amorphous Ge₃₆Si₁₄Te₅₀", "family": "chalcogenide glasses", "design": {"Ge": 36, "As": 0, "Sb": 0, "Si": 14, "Ga": 0, "chalcogens": {"Te": 100}}, "nominal_atomic_percent": {"Ge": 36, "Si": 14, "Te": 50.0}, "method": "A learned potential (a NEP fitted to r²SCAN-D3) cooled 16 melts of about 400 atoms from 1400 K at 0.5 K/ps in LAMMPS. The melts were cooled under 0.1 GPa, which was then released. The densities and neighbours are the potential's, at 300 K, over the 16 that stayed amorphous. The mean coordination counts an atom's neighbours, which lie within 1.18 times the sum of the covalent radii. The neighbours are counted in the same way. The rest are means over small cells, which the potential quenched faster. r²SCAN-D3 in the DFT code relaxed the atoms without spin, in a cell whose volume the potential had set, and HSE06 was run on the result. A gap lies between a cell's highest filled and lowest empty levels at Γ. The gap without tail states leaves about four orbitals per hundred atoms out of each band. The formation energy is from the elements' crystals, with no correction. The quench is many orders of magnitude faster than any real melt's, and the glass has no hydrogen or pores, so a deposited film may be denser or lighter. This composition may crystallise or unmix when it is really melted. In tests r²SCAN-D3 lowered the potential's resting cells by 20 to 75 meV/atom, so the potential's structures are approximate.", "check_against_measurements": {"summary": "This method's density was compared with 44 bulk chalcogenide glasses. It was 5% low on average and 12% low at worst, and a change between any two was off by 4.4% (root mean square). Between like glasses of one series it did no better than keeping the volume of an atom constant. The error follows the composition, for a reason that is unchecked. Ge–As–Se glasses with at most 25% Ge and at least 60% Se were 6 to 10% too light and GeS₂ 12%, while selenides with 33 to 40% Ge were within 2%, glasses with Ga within about 3%, and tellurides 0 to 5% too light. The number density is the same quantity over the known mean mass, so it has the same errors. No deposited film was compared, and nor was any gap, formation energy or coordination number.", "properties": {"density": {"bar": "met", "least_change_taken_as_resolved": "13%"}, "number density": {"bar": "met", "least_change_taken_as_resolved": "13%"}}}, "density_g_per_cm3": {"mean": 4.871, "standard_error": 0.013}, "atoms_per_nm3": {"mean": 31.248, "standard_error": 0.081}, "mean_coordination": {"mean": 3.045, "standard_error": 0.007}, "formation_energy_ev_per_atom": {"mean": 0.065, "standard_error": 0.004}, "r2scan_gap_ev": {"mean": 0.538, "standard_error": 0.086}, "r2scan_gap_without_tail_states_ev": {"mean": 1.113, "standard_error": 0.052}, "hse06_gap_ev": {"mean": 0.765, "standard_error": 0.117}, "hse06_gap_without_tail_states_ev": {"mean": 1.423, "standard_error": 0.061}, "each_glass_density_g_per_cm3": [4.908, 4.846, 4.886, 4.734, 4.851, 4.917, 4.891, 4.95, 4.869, 4.897, 4.815, 4.9, 4.865, 4.882, 4.827, 4.901], "neighbours": {"Ge": {"Ge": {"number": 1.137, "distance_angstrom": 2.536}, "Si": {"number": 0.34, "distance_angstrom": 2.433}, "Te": {"number": 2.23, "distance_angstrom": 2.723}}, "Si": {"Ge": {"number": 0.875, "distance_angstrom": 2.433}, "Si": {"number": 0.69, "distance_angstrom": 2.362}, "Te": {"number": 2.427, "distance_angstrom": 2.543}}, "Te": {"Ge": {"number": 1.605, "distance_angstrom": 2.723}, "Si": {"number": 0.68, "distance_angstrom": 2.543}, "Te": {"number": 0.019, "distance_angstrom": 2.986}}}, "small_cells": {"asked": 6, "relaxed": 6, "with_hse06": 6, "whose_relaxation_ended_early": 0, "with_crystalline_order": 0}, "run_times": ["a learned potential's quench at 0.5 K/ps in LAMMPS, 4 melts to a run, 4 runs (400 atoms): 4,768 to 4,791 s each on 4 vCPUs (Intel Xeon).", "a learned potential's quench of 6 small cells in LAMMPS (80 atoms): 169 s on 4 vCPUs (AMD EPYC).", "r²SCAN-D3 relaxation, 6 runs (78 to 80 atoms): 110 to 391 s each on 16 vCPUs (Intel Xeon).", "r²SCAN-D3 single point, 6 runs (78 to 80 atoms): 12 to 37 s each on 16 vCPUs (Intel Xeon).", "HSE06 single point, 6 runs (78 to 80 atoms): 42 to 131 s each on 16 vCPUs (Intel Xeon)."]}